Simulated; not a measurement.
{"material": "amorphous Hf₆₄Mg₂₆Al₁₀ oxide", "family": "amorphous high-κ oxides", "design": {"base": "Hf", "second": "Al", "second_percent": 10, "third": "Mg", "third_percent": 26, "fourth": null, "fourth_percent": 0, "nitrogen": 0}, "nominal_atomic_percent": {"Al": 3.72, "Hf": 23.79, "Mg": 9.67, "O": 62.83}, "method": "One cell of this glass, which learned potentials quenched from the melt and DFT then relaxed. One cell's values scatter about the glass's. Springs kept the hot anions from pairing. So fast a quench leaves more disorder than a real glass has, and the composition may really crystallise or unmix. VASP then calculated the cells in r²SCAN+rVV10 at one k-point, without spin. A cell counts as relaxed if no force is over 0.15 eV/Å. A learned potential proposes how the ions follow a strain or a field, and directions in which it slides are pinned. That can leave one cell's modulus a fifth too high. The moduli are Voigt's averages, an upper bound. Neighbours are counted within 1.32 times the cation's usual distance to its three nearest anions, and their means are over the cations. The mean bond length averages each kind of bond's median. The formation energy is from the elements' crystals and molecules, whose runs had their own cutoff and k-meshes, with no correction. The electrons' responses are plain r²SCAN's. The spectrum is of independent electrons on a finer mesh, with the empty bands raised by HSE06's shift. Tauc's line is fitted where α is 30,000 to 200,000 per cm, and no gap is given where it ends well below the cells' lowest transitions. The index is at 633 nm, from ε∞ in a finite field, with that spectrum's dispersion.", "check_against_measurements": {"summary": "Against measurements on dense films and bulk glasses of oxides and oxynitrides, this method's mean error, and its root-mean-square error in a change, were: density 1% low and 5% (45 cases); Young's modulus 18% low and 21% (29 cases); index 1% high and 3% (34 cases); dielectric constant κ 3% low and 37% (76 cases); Tauc gap 13% low and 23% (31 cases, and 1 with no value). Over amorphous materials of all sorts, they were 1% high and 2% for 50 bond lengths, and 1% high and 13% for 53 coordination numbers. No formation energy or thermal conductivity was compared.", "properties": {"density": {"bar": "met", "least_change_taken_as_resolved": "12%"}, "Young's modulus": {"bar": "missed, with an error in a change of 21% (23% among films), against a bar of 11% and 64% for predicting no change", "least_change_taken_as_resolved": "26%"}, "refractive index": {"bar": "missed, with an error in a change of 4.1% among films, against a bar of 3.5% and 19% for predicting no change", "least_change_taken_as_resolved": "7%"}, "dielectric constant κ": {"bar": "missed, with an error in a change of 37% (45% among films), against a bar of 15% and 90% for predicting no change", "least_change_taken_as_resolved": "57%"}, "Tauc gap": {"bar": "missed, with an error in a change of 23%, against a bar of 9% and 39% for predicting no change", "least_change_taken_as_resolved": "26%"}, "mean bond length": {"bar": "missed, with an error in a change of 2.7% among films, against a bar of 2% and 22% for predicting no change", "least_change_taken_as_resolved": "4%"}, "mean coordination number": {"bar": "missed, with an error in a change of 13% (15% among films), against a bar of 10% and 69% for predicting no change", "least_change_taken_as_resolved": "17%"}}}, "atoms_in_the_cell": {"Al": 4, "Hf": 24, "Mg": 10, "O": 64}, "density_g_per_cm3": 7.934, "youngs_modulus_gpa": 176.747, "mean_coordination": 5.895, "mean_bond_length_angstrom": 2.068, "formation_energy_ev_per_atom": -3.542, "static_dielectric_constant": 19.011, "refractive_index": 1.999, "tauc_gap_ev": 5.638, "bulk_modulus_gpa": 151.509, "shear_modulus_gpa": 67.69, "electronic_dielectric_constant": 3.891, "hse06_gap_between_levels_at_gamma_ev": 5.55, "failures": [], "structure_from_the_learned_potential": {"cubic_cell_side_angstrom": 10.602, "positions_angstrom": {"Al": [[3.665, 4.148, 6.678], [7.456, 6.708, 0.31], [1.685, 3.499, 4.762], [1.841, 1.889, 0.703]], "Hf": [[4.783, 6.678, 1.504], [0.648, 8.632, 8.261], [3.667, 8.81, 6.716], [5.417, 6.521, 4.714], [5.965, 1.413, 7.917], [2.794, 1.016, 8.353], [6.821, 4.037, 2.778], [7.702, 0.963, 4.464], [7.88, 4.053, 5.928], [9.901, 0.642, 1.66], [9.85, 8.954, 4.826], [1.741, 5.071, 1.648], [5.928, 6.668, 8.075], [8.599, 9.557, 9.705], [2.086, 9.356, 0.891], [2.319, 0.462, 4.011], [1.05, 3.828, 8.532], [0.682, 6.128, 6.298], [9.42, 1.543, 7.643], [9.549, 5.788, 3.587], [4.25, 3.82, 10.047], [6.585, 1.575, 0.793], [2.139, 7.904, 3.662], [9.513, 4.115, 0.512]], "Mg": [[10.272, 7.715, 0.716], [5.002, 9.123, 9.949], [7.062, 9.446, 6.806], [4.045, 3.22, 2.982], [4.674, 1.662, 5.262], [7.502, 4.138, 9.035], [7.394, 8.616, 2.659], [8.971, 6.638, 8.226], [4.967, 10.098, 2.672], [2.854, 6.616, 9.228]], "O": [[7.37, 8.225, 8.434], [2.484, 2.68, 9.693], [7.573, 1.935, 2.572], [5.792, 7.981, 6.274], [8.292, 0.468, 0.442], [0.04, 2.368, 0.842], [5.652, 4.873, 9.138], [9.755, 7.914, 9.42], [6.258, 0.691, 6.036], [10.021, 7.832, 6.708], [9.699, 4.965, 5.456], [9.404, 10.53, 3.459], [5.898, 7.229, 10.296], [5.65, 10.403, 0.8], [3.489, 5.489, 0.327], [0.858, 4.62, 10.409], [8.496, 5.628, 10.002], [6.75, 5.772, 1.593], [4.146, 2.418, 7.276], [2.128, 9.875, 7.713], [3.114, 9.457, 2.827], [10.384, 5.911, 1.619], [8.622, 10.122, 5.852], [3.092, 4.73, 8.401], [4.259, 7.764, 8.419], [1.73, 4.336, 6.376], [1.606, 7.984, 9.96], [2.017, 7.391, 7.204], [4.123, 1.274, 3.376], [7.598, 5.54, 7.365], [2.908, 6.454, 2.526], [2.624, 3.232, 1.618], [1.15, 1.902, 4.558], [3.545, 10.563, 5.625], [3.569, 7.509, 5.075], [3.488, 3.411, 4.934], [8.841, 4.212, 2.493], [0.893, 8.293, 2.125], [6.679, 10.155, 3.584], [4.95, 5.394, 6.418], [5.571, 7.784, 3.039], [2.467, 0.392, 10.289], [7.36, 5.458, 4.391], [8.213, 8.198, 0.868], [4.974, 5.095, 3.287], [10.448, 9.819, 0.404], [4.637, 10.403, 8.252], [6.61, 2.959, 4.665], [8.756, 7.68, 3.699], [7.286, 2.9, 7.563], [7.79, 3.167, 0.139], [0.057, 5.568, 8.062], [7.636, 0.37, 8.427], [0.999, 1.892, 7.686], [5.388, 3.214, 1.479], [3.816, 8.305, 0.688], [10.049, 10.315, 8.374], [1.444, 0.612, 2.002], [1.197, 9.479, 4.766], [1.048, 4.586, 3.524], [5.367, 2.105, 9.744], [9.674, 3.158, 8.835], [0.473, 7.01, 4.462], [9.004, 2.253, 5.805]]}}, "structure_relaxed_by_dft": {"cubic_cell_side_angstrom": 10.58, "positions_angstrom": {"Al": [[3.652, 4.144, 6.666], [7.449, 6.695, 0.309], [1.669, 3.494, 4.745], [1.834, 1.883, 0.692]], "Hf": [[4.773, 6.656, 1.5], [0.643, 8.604, 8.243], [3.653, 8.789, 6.706], [5.42, 6.516, 4.704], [5.953, 1.408, 7.896], [2.795, 1.013, 8.325], [6.803, 4.027, 2.758], [7.689, 0.973, 4.465], [7.849, 4.055, 5.915], [9.895, 0.638, 1.657], [9.833, 8.944, 4.817], [1.733, 5.066, 1.638], [5.917, 6.645, 8.068], [8.585, 9.546, 9.689], [2.087, 9.334, 0.889], [2.324, 0.467, 4.005], [1.039, 3.819, 8.506], [0.673, 6.112, 6.274], [9.405, 1.524, 7.606], [9.511, 5.775, 3.577], [4.243, 3.792, 10.036], [6.564, 1.561, 0.798], [2.14, 7.884, 3.664], [9.492, 4.111, 0.511]], "Mg": [[10.252, 7.7, 0.717], [4.995, 9.085, 9.918], [7.057, 9.429, 6.795], [4.032, 3.222, 2.974], [4.682, 1.674, 5.244], [7.495, 4.125, 9.014], [7.387, 8.612, 2.645], [8.956, 6.63, 8.203], [4.966, 10.049, 2.682], [2.842, 6.591, 9.206]], "O": [[7.349, 8.221, 8.431], [2.469, 2.675, 9.665], [7.514, 1.939, 2.578], [5.803, 7.956, 6.26], [8.274, 0.463, 0.463], [0.039, 2.36, 0.816], [5.641, 4.843, 9.121], [9.731, 7.894, 9.407], [6.255, 0.688, 6.023], [9.992, 7.814, 6.689], [9.669, 4.959, 5.45], [9.385, 10.51, 3.453], [5.887, 7.189, 10.265], [5.648, 10.354, 0.803], [3.479, 5.47, 0.325], [0.853, 4.623, 10.381], [8.477, 5.613, 9.975], [6.753, 5.764, 1.597], [4.134, 2.417, 7.264], [2.127, 9.845, 7.711], [3.108, 9.437, 2.822], [10.346, 5.903, 1.616], [8.636, 10.136, 5.874], [3.076, 4.72, 8.375], [4.243, 7.737, 8.397], [1.719, 4.323, 6.359], [1.607, 7.958, 9.943], [2.014, 7.376, 7.172], [4.127, 1.271, 3.362], [7.586, 5.535, 7.348], [2.904, 6.435, 2.527], [2.609, 3.225, 1.611], [1.131, 1.9, 4.529], [3.541, 10.561, 5.63], [3.575, 7.488, 5.062], [3.472, 3.401, 4.924], [8.83, 4.178, 2.494], [0.893, 8.275, 2.123], [6.673, 10.126, 3.601], [4.95, 5.372, 6.398], [5.561, 7.778, 3.031], [2.463, 0.393, 10.268], [7.347, 5.447, 4.368], [8.2, 8.186, 0.867], [4.955, 5.089, 3.273], [10.437, 9.8, 0.401], [4.636, 10.362, 8.221], [6.57, 2.958, 4.661], [8.721, 7.673, 3.71], [7.265, 2.893, 7.542], [7.762, 3.156, 0.147], [0.063, 5.574, 8.051], [7.626, 0.381, 8.419], [0.993, 1.881, 7.659], [5.356, 3.229, 1.449], [3.815, 8.28, 0.685], [10.041, 10.292, 8.367], [1.445, 0.615, 1.999], [1.204, 9.461, 4.766], [1.029, 4.588, 3.517], [5.334, 2.063, 9.728], [9.634, 3.156, 8.798], [0.461, 7.003, 4.444], [8.977, 2.266, 5.777]]}}, "run_times": ["melt and quench on the learned potential PET-MAD-S 1.6 (with VASP's single points, to correct its pressure), 6 runs (100 to 102 atoms): 6,780 to 11,812 s each on 4 vCPUs (AMD EPYC).", "r²SCAN+rVV10 relaxation in VASP, 6 runs (100 to 102 atoms): 497 to 596 s each on 16 vCPUs (AMD EPYC).", "r²SCAN response to a field in VASP, 4 runs (100 to 102 atoms): 1,142 to 1,941 s each on 16 vCPUs (AMD EPYC).", "r²SCAN+rVV10 force constants in VASP, 4 runs (100 to 102 atoms): 482 to 960 s each on 16 vCPUs (AMD EPYC).", "r²SCAN+rVV10 elastic constants in VASP, 6 runs (100 to 102 atoms): 1,201 to 1,648 s each on 16 vCPUs (AMD EPYC).", "HSE06 levels in VASP, 4 runs (100 to 102 atoms): 208 to 283 s each on 16 vCPUs (AMD EPYC).", "r²SCAN optical spectrum in VASP, 4 runs (100 to 102 atoms): 559 to 1,010 s each on 16 vCPUs (AMD EPYC)."]}